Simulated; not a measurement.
{"series": "CCO* → C2* + O* on Mo(321)", "what_changes": "the layer that covers the face", "about": "These values are gathered from the members' own records, and the series may have further members that aren't given here. A pair of members is compared in the methods that have both. The methods disagree on it if two put it in opposite orders, each by more than any stated margin, and it's otherwise too close to tell if one is within that margin. Signs are counted likewise. A percentage is null where the mean size is within the margin. Agreement between methods doesn't show that they're right.", "quantities": [{"quantity": "the top above the reactants, in eV", "methods_and_checks": ["Plane-wave PAW DFT. rev-vdW-DF2 made the structures and vibrations, from starts that learned potentials proposed, and r²SCAN+rVV10, optB88-vdW and RPBE are single points on those structures. optB88-vdW is close kin to rev-vdW-DF2, so their agreement shows little. RPBE has no dispersion, so it binds large fragments too weakly, to the slab and to each other. A star marks what is adsorbed. Energies are electronic, with no zero-point energy unless they say so. PET-MAD ran with D3 dispersion. A covered cell keeps its whole layer, and no barrier to getting through that is counted. Against 15 barriers of small molecules on Ru, Rh, Ir and NiAl, derived from measurements (three are those of functionals that match molecular beams, one of them RPBE), the mean absolute error was 0.41 eV (46% of the mean size) in rev-vdW-DF2, 0.50 (55%) in r²SCAN+rVV10, 0.35 (39%) in optB88-vdW and 0.16 (18%) in RPBE. On average rev-vdW-DF2 put the 7 from the gas 0.56 eV (77%) too low, the 5 splittings on the surface 0.29 eV (31%) too low and the 3 recombinations 0.28 eV (22%) too high. In rev-vdW-DF2, 29 differences between them of over 0.2 eV (0.87 on average) were 58% off, and 86% had the right sign. So rev-vdW-DF2 missed our pass mark (0.2 eV and 25%, with differences under 50% off and 85% right in sign). RPBE met it. Trends between faces are barely tested. No measured case had a halogen, a precursor or a large ligand, or was on Mo or a silicide. That check is of clean faces. Among spectators only two values were checked, water's binding among O on Ru and CO's barrier to burning among O on Rh (with 0.44 of a layer, against the measured 0.5), and the mean absolute error was 0.18 eV (20% of the mean size) in rev-vdW-DF2, 0.33 (37%) in r²SCAN+rVV10, 0.18 (21%) in optB88-vdW and 0.27 (30%) in RPBE. These are too few for a pass."], "members": [{"member": "none", "rev-vdW-DF2": 0.27, "r²SCAN+rVV10": 0.3, "optB88-vdW": 0.26, "RPBE": 0.29}, {"member": "O*, 21 in the cell, or 18.9 a nm²", "note": "Its own record lists doubts. ", "r²SCAN+rVV10": 3.39, "optB88-vdW": 3.5, "RPBE": 4.2}]}]}